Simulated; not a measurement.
{"formula": "Ba4NiRh2Zn", "space_group": "P-6m2", "property": "core-level shift in X-ray photoemission", "of": {"line": "Ni 2p", "reference": "NiAl, in space group 221"}, "method": {"name": "r²SCAN without spin–orbit coupling, with a core electron lifted to the Fermi level on one atom in a supercell of 144 atoms, and the valence electrons relaxed (ΔSCF). Our own script subtracts the reference crystal's result", "program": "VASP 6.6.1", "known_error": "Our only tests on magnets were ten lines of Fe, Co, Ni, NiO, Co₃Sn₂S₂, CuBi₂O₄ and VN (to which r²SCAN gives moments), of which divalent Cu's lay 1.5 eV below the measured one, and the others from 0.7 below to 0.4 above, while in ionic oxides without moments most lines were about 1 eV too high."}, "notes": ["The spins were started in the crystal's antiferromagnetic order. The reference, NiAl, is calculated with no moments allowed, so any shift includes what the moments themselves do.", "A positive shift is a higher binding energy than the reference's. The initial-state part is from the level's depth in the ground state, and the screening part is positive where the hole is screened less well than in the reference. Satellites, vibrations and surfaces are left out.", "The level's depth is from the crystal's own cell, and the screening part from two runs of the supercell with the same settings, with the hole and without. There the hole's atom is a species of its own, and the others may have softer PAW files.", "The reference was calculated at its measured structure."], "caution": "The crystal's structure or ground state is in some doubt; see the notes after the results.", "values": {"binding_energy_from_the_fermi_level_eV": 851.85, "binding_energy_shift_eV": -0.95, "initial_state_part_eV": -0.7, "screening_part_eV": -0.25, "counted_from": "the Fermi level", "reference_counted_from": "the Fermi level"}, "structure": {"cell": {"a": 4.343, "c": 16.906}, "sites": [["Ba", "2g", 0, 0, 0.3736], ["Ba", "2h", "1/3", "2/3", 0.1189], ["Ni", "1a", 0, 0, 0], ["Rh", "1e", "2/3", "1/3", 0], ["Rh", "1f", "2/3", "1/3", 0.5], ["Zn", "1d", "1/3", "2/3", 0.5]], "relaxed_in": "r²SCAN+rVV10", "starting_structure": "a calculated one from the Open Quantum Materials Database"}, "ground_state": {"method": "r²SCAN+rVV10", "program": "our DFT code", "energy_above_hull_meV_per_atom": 12, "magnetic_order": "antiferromagnetic"}, "notes_on_the_results": {"notes": ["The remaining notes are on the crystal's structure and ground state.", "DFT often gives a metal weak moments that the real one lacks, so this one's may not be real."]}, "run_times": {"this_property": ["VASP, r²SCAN ground state with its core levels, 2 runs: 33 s (2 atoms, 8,788 k-points) and 27 min (16 atoms, 288 k-points, spin-polarised) on 16 vCPUs (Intel Xeon).", "VASP, r²SCAN ΔSCF core-level binding energy from a ground state and a core-hole run, 2 runs: 3.7 min (32 atoms, 4×4×4 k-mesh) and 6.6 h (144 atoms, 9 k-points, spin-polarised) on 16 vCPUs (AMD EPYC).", "Together these used 114 vCPU-hours.", "Its runs, timed or not, include those on its reference."]}}